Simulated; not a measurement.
{"formula": "AuNpN", "space_group": "P4/nmm", "property": "Mössbauer parameters", "of": {"nucleus": "237Np"}, "method": {"name": "r²SCAN", "program": "dft", "known_error": "In our tests its isomer shifts missed 6 measured ones by 6 mm/s on average, of a range of 92."}, "notes": ["The parameters are for atoms at rest. They are calculated with harder PAW data than usual. Velocities are for the γ ray of 59.54 keV. The coupling is eQVzz, for the ground level's tabulated quadrupole moment Q of +3886 mb (Stone, IAEA, INDC(NDS)-0833, 2021).", "The isomer shift is against NpAl₂, from the density at the nucleus by a straight line that is fitted to the measured shifts of 6 sites. So few sites, of which only one is in a metal, make the known error itself unsure. The one of Np(VI) was missed by 16 mm/s when it was left out of the fit. We haven't compared this nucleus's calculated couplings with measured ones.", "Spin–orbit coupling is left out, which can move the gradients at and beside Au and Np. In our tests it moved some heavy elements' by next to nothing, and Bi's in Bi₂Se₃ by over half.", "The gradients are those of the magnetic state, whose order, uneven filling of the orbitals or slight distortion can give a site a gradient or an asymmetry that the structure's symmetry forbids.", "The remaining notes are on the crystal's structure and ground state.", "A partly filled 5f shell has several states in r²SCAN, and a calculation can end in one that is up to 0.1 eV per atom above the lowest, with another gap and another ranking of the magnetic orders. In our tests, r²SCAN's volumes for metals with moments on uranium, plutonium or americium ran from 6% too small to 15% too large.", "The ground state's moments on neptunium are the spins alone, without the orbital moments that spin–orbit coupling brings. The real moments on neptunium, and their order, may be quite different, and in many such metals they vanish.", "DFT can miss strong correlation in the 5f bands of neptunium, so the real states at the Fermi level may be quite different.", "r²SCAN can give a metal moments that are too large, or that the real one lacks, and can choose the wrong order."], "values": {"sites": {"Np": {"isomer_shift_mm_per_s": -10, "quadrupole_coupling_mm_per_s": null}}}, "structure": {"origin_choice": 2, "cell": {"a": 3.903, "c": 7.151}, "sites": [["Au", "2c", 0.25, 0.25, 0.4167], ["Np", "2c", 0.25, 0.25, 0.8458], ["N", "2a", 0.75, 0.25, 0]], "relaxed_in": "r²SCAN", "starting_structure": "a calculated one from the Alexandria database"}, "ground_state": {"method": "r²SCAN", "program": "dft", "energy_above_hull_meV_per_atom": 0, "magnetic_order": "ferromagnetic"}, "notes_on_the_results": {"notes": ["At Np the calculation gives a quadrupole coupling eQVzz of +40.73 mm/s, from Vzz = +20.8 along c and η = 0, with Vzz in 10²¹ V/m².", "No quadrupole coupling is given as a value, since the f shell may be partly filled, and this calculation can't be relied on for which of its orbitals are filled.", "No hyperfine field is given, since at Np it usually comes mostly from the 5f electrons' orbital moment, which needs spin–orbit coupling."]}, "run_times": {"this_property": ["r²SCAN single point with electric field gradients, 2 runs (6 atoms, spin-polarised, 800 eV cutoff): 49 s (1,690 k-points) and 87 s (3,584 k-points) on 16 vCPUs (AMD EPYC)."]}}